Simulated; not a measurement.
{"formula": "CSO3ClF3", "space_group": "P2_1/c", "property": "orbital make-up of the electronic states", "method": {"name": "r²SCAN+rVV10, with Löwdin's projections of the states", "program": "our DFT code", "known_error": "In our tests on 61 crystals, our DFT code and VASP agreed within 0.05 eV on a centre and 1 point on a share nine times in ten, but another choice of orbitals often changes a share by 10 to 60% of itself, and typically moves a centre by 0.1 eV, or by 0.3 for an early metal's d and 0.7 for a metal's p."}, "notes": ["Our DFT code projects the states on free atoms' orbitals, made orthogonal by Löwdin's method, and our own script averages over energy, so counts and shares are approximate.", "A shell's centre is the mean energy of the middle 80% of its filled states, over all its element's atoms, and its marks are the means around their 10% and 90% points. Its count includes its share of the bonds, so a formally empty shell has one too.", "Energies are from the valence-band top, and states are counted down to −12 eV. A shell may have gaps between its marks, so its centre is a mean and needn't be a level. Weight in a distant band can pull a mark far out, and the centre too.", "The shares of the highest filled and the lowest empty state are means over any states that are degenerate with them. Those within 0.3 eV can differ, since a flatter band nearby can outweigh that state.", "The rest of the states lies in shells that aren't named, such as most elements' outer s, or in no orbital, as between the atoms.", "The remaining notes are on the crystal's structure and ground state.", "In a crystal of molecules, the gap in r²SCAN+rVV10 was typically 35 to 45% narrower than by G₀W₀ in our tests."], "caution": "Some of these results are doubtful; see the notes after them.", "structure": {"cell": {"a": 4.982, "b": 22.094, "c": 5.096, "beta": 111.99}, "sites": [["C", "4e", 0.2125, 0.068, 0.3238], ["S", "4e", 0.0204, 0.1613, 0.5206], ["Cl", "4e", 0.387, 0.1889, 0.8249], ["O", "4e", 0.1125, 0.6169, 0.8667], ["O", "4e", 0.1284, 0.713, 0.1285], ["O", "4e", 0.1457, 0.1298, 0.3035], ["F", "4e", 0.0269, 0.5351, 0.269], ["F", "4e", 0.3611, 0.0591, 0.1607], ["F", "4e", 0.3697, 0.052, 0.5875]], "relaxed_in": "r²SCAN+rVV10", "starting_structure": "a calculated one from the Materials Project"}, "values": {"filled_shells": {"C 2p": {"electrons_per_atom": 1.2, "centre_eV": -8.21, "lower_mark_eV": -10.1, "upper_mark_eV": -6.8}, "S 3p": {"electrons_per_atom": 1.5, "centre_eV": -6.1, "lower_mark_eV": -10.6, "upper_mark_eV": -3.2}, "Cl 3p": {"electrons_per_atom": 5.1, "centre_eV": -1.34, "lower_mark_eV": -5.2, "upper_mark_eV": -0.2}, "O 2p": {"electrons_per_atom": 4.7, "centre_eV": -2.82, "lower_mark_eV": -7.5, "upper_mark_eV": -0.6}, "F 2p": {"electrons_per_atom": 5.3, "centre_eV": -4.48, "lower_mark_eV": -8.6, "upper_mark_eV": -2.4}}, "shares_within_0.3_eV_of_the_valence_band_top_percent": {"Cl 3p": 55, "O 2p": 44, "the rest": 1}, "shares_within_0.3_eV_of_the_conduction_band_bottom_percent": {"Cl 3p": 33, "O 2p": 17, "S 3p": 13, "C 2p": 1, "F 2p": 1, "the rest": 35}, "shares_of_the_highest_filled_state_percent": {"Cl 3p": 54, "O 2p": 45, "the rest": 1}, "shares_of_the_lowest_empty_state_percent": {"Cl 3p": 34, "O 2p": 16, "S 3p": 13, "C 2p": 1, "F 2p": 1, "the rest": 35}}, "ground_state": {"method": "r²SCAN+rVV10", "program": "our DFT code", "energy_above_hull_meV_per_atom": 69, "magnetic_order": "none"}, "notes_on_the_results": {"notes": ["What a shell has below the lowest energy that is counted, as in the 2s bands of N, O and F, is left out, so its count can be short. That limit may run through a band here, so the marks and centres of C 2p and S 3p may depend on it."]}, "run_times": {"this_property": ["Our DFT code, r²SCAN+rVV10 single point with density of states (36 atoms, 108 k-points, 432-point k-mesh for the density of states): 3.1 min on 16 vCPUs (Intel Xeon)."]}}